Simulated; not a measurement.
{"formula": "CuMgF6", "space_group": "P312", "property": "relaxed structure and formation energy", "method": {"name": "r²SCAN", "program": "dft", "known_error": "On oxides and halides in our tests, it missed measured formation enthalpies by 0.07 eV per atom and volumes by 1% on average. Its competing phases and elements may have used any of our builds. Put on one zero, their energies agreed within 0.13 meV per atom in nine of ten, but about one magnetic run in fifty ended in another state."}, "notes": ["A learned potential took the relaxation's first steps, and DFT finished it. No distortion of lower symmetry was looked for, except any that an order of spins or orbitals brings, so the crystal may be unstable against one.", "The hull is built from a list of measured and predicted phases of these elements, in the same method. Most of those were relaxed by a learned potential and then loosely by DFT, which in a few left the potential's cell as it was.", "In our tests the cohesive energies of 22 transition metals missed by 0.4 eV per atom on average, and a compound carries its elements' errors in proportion.", "The formation energy is relative to fcc Cu, hcp Mg and F₂ molecules.", "Our list of phases has no other structure of this formula, so none was compared.", "r²SCAN can choose the wrong magnetic order, or give one to a crystal that really has none."], "caution": "Some of these results are doubtful; see the notes after them.", "values": {"formation_energy_eV_per_atom": -2.173, "energy_above_hull_meV_per_atom": 103, "cohesive_energy_eV_per_atom": 3.53, "band_gap_eV": 0.2, "gap_is_direct": false, "least_direct_gap_eV": 0.25, "density_g_per_cm3": 3.85, "volume_Å3_per_atom": 10.89, "magnetic_order": "ferromagnetic", "kind_of_order_is_decided_in_this_method": true, "net_moment_μB_per_formula_unit": 1.0, "dimensions_of_bonding": 3, "is_polar": false, "nearest_neighbours_Å": {"Cu–F": 1.82, "Mg–F": 2.01}, "neighbours": {"Cu": "6 F at 1.82 Å [CuF₆ octahedron]", "Mg": "6 F at 2.01 Å [MgF₆ octahedron, angles 88 to 95°]", "F": "1 Cu at 1.82 Å and 1 Mg at 2.01 Å"}, "shortest_distances_of_other_pairs_Å": {"Cu–Mg": 3.54}, "lowest_mixture_of_other_formulas": [{"formula": "CuF3", "space_group": "R-3c", "share_of_atoms": 0.5, "formation_energy_eV_per_atom": -1.662, "structure_is_from": "our own calculations"}, {"formula": "MgF2", "space_group": "P4_2/mnm", "share_of_atoms": 0.375, "formation_energy_eV_per_atom": -3.835, "structure_is_from": "the Materials Project"}, {"formula": "F2", "space_group": "C2/c", "share_of_atoms": 0.125, "formation_energy_eV_per_atom": -0.048, "structure_is_from": "the Materials Project"}], "energy_above_that_mixture_meV_per_atom": 103}, "structure": {"cell": {"a": 4.725, "c": 4.505}, "sites": [["Cu", "1a", 0, 0, 0], ["Mg", "1d", "1/3", "2/3", 0.5], ["F", "6l", 0.0008, 0.3137, 0.2362]], "relaxed_in": "r²SCAN", "before_relaxation": {"source": "a calculated one from the Alexandria database", "space_group": "P312", "cell": {"a": 4.802, "c": 4.575}, "sites": [["Cu", "1a", 0, 0, 0], ["Mg", "1d", "1/3", "2/3", 0.5], ["F", "6l", 0.0009, 0.3152, 0.2379]]}}, "notes_on_the_results": {"notes": ["Through its 6 F, Cu shares corners with 6 Mg. Through its 6 F, Mg shares corners with 6 Cu.", "A distortion to a lower symmetry strains the crystal by up to 2.1% and shifts atoms by up to 0.06 Å, which is averaged out in the structure that is given. Before that averaging, Cu has 6 F (2 at 1.76, 2 at 1.85 and 2 at 1.86 Å).", "The band gap is indirect, from A to a point near k = (0.5, −0.25, 0.43). Both edges of the gap belong to the majority spin. The least direct gap within one spin lies at a point near k = (0.17, 0.17, 0.34). Here k is in the reciprocal axes of the conventional cell.", "Without a U, the gap in r²SCAN of a compound with moments on an open d shell can be several times too narrow."]}, "run_times": {"relaxation_and_ground_state": ["The learned potential PET-MAD, first guess at the structure, which DFT may not use (8 atoms): 14 s on 4 vCPUs (AMD EPYC).", "r²SCAN single point, 10 runs: from 6 s (8 atoms, 5×5×5 k-mesh, spin-polarised) to 18 s (16 atoms, 196 k-points, spin-polarised, light settings) on 4 vCPUs (AMD EPYC), summing to 2.2 min.", "r²SCAN single point, 13 runs (spin-polarised): from 10 s (16 atoms, 144 k-points, light settings) to 83 s (32 atoms, 384 k-points) on 16 vCPUs (AMD EPYC), summing to 5.0 min.", "r²SCAN relaxation, 2 runs (spin-polarised): 13 s (8 atoms, 576 k-points, 5 steps) and 57 s (16 atoms, 256 k-points, 12 steps) on 16 vCPUs (AMD EPYC).", "r²SCAN single point with band energies, 3 runs (8 atoms, 448 k-points, spin-polarised): from 10 s (bands at 45 k-points) to 19 s (bands at 405 k-points) on 16 vCPUs (AMD EPYC), summing to 40 s.", "Together these used 2.0 vCPU-hours."]}}